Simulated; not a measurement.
{"formula": "Zr2Pd2GaBi", "space_group": "I-42d", "property": "Raman spectrum", "method": {"name": "harmonic modes at Γ, from force constants, Born charges and Raman tensors by perturbation theory in r²SCAN, with Placzek's formula for a powder's areas at 532 nm and 300 K, off resonance", "program": "The DFT code, with our own scripts for the modes, their symmetries and their areas", "known_error": "In our tests on 40 insulators, half of 110 measured Raman lines were met within 1.4%, and nine in ten within 7%."}, "notes": ["Strongest means of largest area. Widths aren't calculated, and a narrow line may stand taller.", "Only a few kinds of bond are examined in naming a mode's motion, so it may also stretch others.", "The vibrations are calculated without spin–orbit coupling, which can shift them with such heavy atoms.", "Stability away from Γ wasn't calculated.", "The remaining notes are on the crystal's structure and ground state.", "Without spin–orbit coupling, the gap in r²SCAN of a compound of Pb, Bi or Po can be far wider than the real one, as it is in PbTe and Bi₂Te₃."], "caution": "Some of these results are doubtful; see the notes after them.", "structure": {"cell": {"a": 6.333, "c": 12.608}, "sites": [["Zr", "8c", 0, 0, 0.2434], ["Pd", "8d", 0.2371, 0.25, 0.125], ["Ga", "4a", 0, 0, 0], ["Bi", "4b", 0, 0, 0.5]], "relaxed_in": "r²SCAN", "starting_structure": "a calculated one from the Open Quantum Materials Database"}, "values": {"lines_allowed_by_symmetry": 20, "strongest_line_cm-1": null, "strongest_line_percent_of_area": null, "strongest_line_efficiency_1e-9_per_cm_per_sr": null, "total_efficiency_1e-9_per_cm_per_sr": null, "lines": [{"frequency_cm-1": 84, "symmetry": "B1", "area_percent_of_strongest": null, "kinetic_energy_and_motion": "Bi 75%"}, {"frequency_cm-1": 84, "symmetry": "E", "area_percent_of_strongest": null, "kinetic_energy_and_motion": "Bi 70%, Pd 16%"}, {"frequency_cm-1": 104, "symmetry": "B2", "area_percent_of_strongest": null, "kinetic_energy_and_motion": "Bi 46%, Pd 37%"}, {"frequency_cm-1": 106, "symmetry": "E", "area_percent_of_strongest": null, "kinetic_energy_and_motion": "Pd 38%, Bi 38%, Ga 17%"}, {"frequency_cm-1": 116, "symmetry": "E", "area_percent_of_strongest": null, "kinetic_energy_and_motion": "Zr 50%, Pd 37%"}, {"frequency_cm-1": 126, "symmetry": "E", "area_percent_of_strongest": null, "kinetic_energy_and_motion": "Ga 65%, Zr 26%"}, {"frequency_cm-1": 131, "symmetry": "E", "area_percent_of_strongest": null, "kinetic_energy_and_motion": "Pd 49%, Zr 40%; stretches Pd–Bi"}, {"frequency_cm-1": 138, "symmetry": "A1", "area_percent_of_strongest": null, "kinetic_energy_and_motion": "Pd 74%, Zr 26%"}, {"frequency_cm-1": 138, "symmetry": "B1", "area_percent_of_strongest": null, "kinetic_energy_and_motion": "Ga 60%, Zr 23%, Pd 17%"}, {"frequency_cm-1": 162, "symmetry": "B2", "area_percent_of_strongest": null, "kinetic_energy_and_motion": "Pd 45%, Zr 30%, Bi 21%; stretches Pd–Bi"}, {"frequency_cm-1": 163, "symmetry": "E", "area_percent_of_strongest": null, "kinetic_energy_and_motion": "Ga 57%, Zr 16%, Pd 16%"}, {"frequency_cm-1": 171, "symmetry": "B1", "area_percent_of_strongest": null, "kinetic_energy_and_motion": "Pd 60%, Bi 24%; stretches Pd–Bi"}, {"frequency_cm-1": 176, "symmetry": "B2", "area_percent_of_strongest": null, "kinetic_energy_and_motion": "Ga 65%, Pd 34%"}, {"frequency_cm-1": 182, "symmetry": "E", "area_percent_of_strongest": null, "kinetic_energy_and_motion": "Zr 53%, Pd 28%"}, {"frequency_cm-1": 186, "symmetry": "A1", "area_percent_of_strongest": null, "kinetic_energy_and_motion": "Zr 74%, Pd 26%"}, {"frequency_cm-1": 187, "symmetry": "E", "area_percent_of_strongest": null, "kinetic_energy_and_motion": "Zr 42%, Pd 26%, Ga 22%"}, {"frequency_cm-1": 204, "symmetry": "B2", "area_percent_of_strongest": null, "kinetic_energy_and_motion": "Pd 53%, Zr 39%; stretches Pd–Bi"}, {"frequency_cm-1": 206, "symmetry": "B1", "area_percent_of_strongest": null, "kinetic_energy_and_motion": "Zr 51%, Ga 37%"}, {"frequency_cm-1": 214, "symmetry": "E", "area_percent_of_strongest": null, "kinetic_energy_and_motion": "Zr 70%, Pd 19%"}, {"frequency_cm-1": 216, "symmetry": "E", "area_percent_of_strongest": null, "kinetic_energy_and_motion": "Zr 56%, Pd 31%; stretches Pd–Bi"}], "optical_modes_by_where_symmetry_allows_them": {"Raman": "2A1 + 4B1", "Raman and infrared": "4B2 + 10E", "neither Raman nor infrared": "3A2"}, "mean_electronic_permittivity": 20.23}, "ground_state": {"method": "r²SCAN", "program": "dft", "energy_above_hull_meV_per_atom": 0, "magnetic_order": "none"}, "notes_on_the_results": {"notes": ["In r²SCAN the least direct gap is only 0.56 eV, under our limit of 0.7 eV, below which a response of third order depends strongly on the gap, and may not be converged. So the lines' areas are unsettled, and nothing that rests on them counts as a value.", "By the unsettled areas, the line of largest area, at 138 cm⁻¹ and of symmetry A1, has an efficiency of 5357 × 10⁻⁹ per cm and steradian, and 26% of the area of all the transverse lines. Together, they have 20738 × 10⁻⁹ per cm and steradian.", "The line at 182 cm⁻¹ is 70% as strong as the strongest, so the calculation's error could make them change places.", "In the vibration at 138 cm⁻¹, with the largest move of an atom taken as 0.1 Å, the first-order changes of length include −0.02 to +0.02 Å for Zr–Pd (2.64 to 2.83 Å long), −0.06 Å for Pd–Ga (2.69 Å long) and +0.06 Å for Pd–Bi (2.79 Å long).", "With a least direct gap of only 0.56 eV in r²SCAN, the Raman strengths are rough, and in our test a gap of 1.2 eV gave ZnO the wrong strongest line. They grow fast as a gap narrows, so any error in the gap shows in them, and a laser of 2.33 eV that is near the real gap, or above it, gives other strengths, by resonance.", "Polar modes are given at their transverse frequencies, with only the Raman area that is scattered within about 15 cm⁻¹ of those. Their longitudinal and oblique waves scatter at other frequencies, up to 225 cm⁻¹, and are left out of the lines, the total and the shares."]}, "run_times": {"this_property": ["r²SCAN DFPT Γ-point phonons, permittivity and Born charges with their ground state (12 atoms, 147 k-points, 8×8×8 k-mesh for the density and further k-points of its own for the field's response): 1.8 min on 16 vCPUs (AMD EPYC).", "r²SCAN DFPT Raman tensors and χ⁽²⁾ with their ground state (12 atoms, 4×4×4 k-mesh, 8×8×8 k-mesh for the density and further k-points of its own for the field's response): 12 min on 16 vCPUs (AMD EPYC).", "Together these used 3.8 vCPU-hours."]}}